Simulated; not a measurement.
{"formula": "Ba2ZnRuO6", "space_group": "Fm-3m", "property": "magnetic ordering temperature, exchange couplings and magnons", "method": {"name": "r²SCAN linear response, with a classical Monte Carlo", "program": "The DFT code and UppASD 6.0.2"}, "notes": ["These values belong to the calculated collinear order, which may well not be the real one, and another order would have others.", "The spins are turned slightly, with all the electrons free to relax, and the energy is mapped on E = −Σ J e·e over pairs of unit vectors, so a positive J favours parallel spins.", "The Curie–Weiss temperature is much rougher than an ordering temperature, and can have the wrong sign where couplings compete.", "A coupling's neighbours are the number of such pairs that an atom of its first site has, on average.", "The remaining notes are on the crystal's structure and ground state.", "Without a U, r²SCAN can turn an insulating oxide or halide with moments into a metal.", "r²SCAN can give a metal moments that are too large, or that the real one lacks, and can choose the wrong order."], "caution": "Some of these results are doubtful; see the notes after them.", "structure": {"cell": {"a": 8.068}, "sites": [["Ba", "8c", 0.25, 0.25, 0.25], ["Zn", "4a", 0, 0, 0], ["Ru", "4b", 0.5, 0.5, 0.5], ["O", "24e", 0.261, 0, 0]], "relaxed_in": "r²SCAN", "starting_structure": "a calculated one from the Alexandria database"}, "values": {"curie_temperature_K": 115, "mean_field_temperature_K": 157, "curie_weiss_temperature_K": 157, "model_keeps_the_order": true, "magnon_bandwidth_meV": 60, "spin_wave_stiffness_meV_Å2": 151, "exchange_stiffness_pJ_per_m": 0.92, "mean_spins_with_what_they_induce_μB": {"Ru": 2.0}, "chief_couplings": [{"pair": "Ru–Ru", "distance_Å": 5.7, "neighbours": 12, "J_meV": 4.01}, {"pair": "Ru–Ru", "distance_Å": 8.07, "neighbours": 6, "J_meV": -0.34}, {"pair": "Ru–Ru", "distance_Å": 9.88, "neighbours": 24, "J_meV": -0.25}]}, "ground_state": {"method": "r²SCAN", "program": "dft", "energy_above_hull_meV_per_atom": 12, "magnetic_order": "ferromagnetic"}, "notes_on_the_results": {"notes": ["An oxide or a halide without a gap is often a false metal, whose couplings can be far from the real crystal's.", "In this calculation it is a metal.", "All of one atom's couplings add up to: Ru +40.6 meV. The model fades them out between 12 and 24 Å, and each sum is of the faded ones, though the chief couplings are given whole.", "In the model this order is stable against every small turn, so no spiral, canting or other order lies lower.", "The magnons are from linear spin-wave theory without anisotropy. The higher magnons would be broadened by the electrons' spin flips.", "The response is on a k-mesh of 729 points, with a smearing of 0.1 eV.", "A metal's distant couplings converge slowly. In our test on 142 metals of up to 16 atoms, by the force theorem, a k-mesh 1.5 times as fine, with the couplings faded out by 36 Å, changed the mean-field temperature by a median 1%. It changed those stiffnesses and magnon speeds that we would give as values by a median 3%, and one in ten by over 14%, and it reversed the order's stability against small turns in 9 of the metals.", "The remaining notes are on the crystal's structure and ground state.", "The Ru ions lie on a symmetry axis and, by a rough count from the net moment, may have their d level partly filled. Uniform strains that split it led to no clearly lower state, but no run started from a Jahn–Teller distortion that alternates from ion to ion. So r²SCAN could have missed a gap that needs such a distortion, or an order of the orbitals or charges.", "The ground state leaves out spin–orbit coupling, which is strong on Ru, and can change or remove the moments, and with them the order and any gap."]}, "run_times": {"this_property": ["r²SCAN single point with exchange couplings (10 atoms, 9×9×9 k-mesh, spin-polarised): 11 min on 4 vCPUs (Intel Xeon).", "UppASD, classical Heisenberg Monte Carlo temperature scan with the model's ground state and spin waves (1 spin and 214 couplings per cell, supercells of some thousands of spins): 2.6 min on 2 vCPUs (AMD EPYC).", "Together these used 49 vCPU-minutes."]}}